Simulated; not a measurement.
{"material": "amorphous Si₂₂Ge₁₉As₇Se₅₂", "nominal_atomic_percent": {"As": 7.0, "Ge": 19.0, "Se": 52.0, "Si": 22.0}, "how_its_cells_were_made": "A learned potential (a NEP) cooled 6 melts of about 100 atoms (starting temperature 1200 K) at 0.7 K/ps, under 0.3 GPa, and another, PET-MAD, annealed them. VASP, in r²SCAN+rVV10 without spin, then relaxed each glass's atoms and volume at 0 K. The melts were cooled under a load, which was chosen to bring six trial glasses near their measured densities. So fast a quench leaves more disorder than a real glass has, and the composition may really crystallise or unmix.", "cell": "Number 6 of 6. One cell's values scatter about the glass's.", "atoms_in_the_cell": {"As": 8, "Ge": 19, "Se": 53, "Si": 22}, "structure": {"method": "A learned potential's quench, last relaxed in r²SCAN+rVV10 by our DFT code.", "cubic_cell_side_angstrom": 14.1, "positions_angstrom": {"As": [[10.22, 10.91, 5.99], [2.99, 11.75, 12.93], [4.26, 9.61, 9.81], [9.7, 4.69, 9.42], [7.01, 3.21, 4.28], [3.23, 9.38, 13.37], [1.84, 13.73, 1.14], [11.25, 13.47, 2.77]], "Ge": [[6.35, 6.77, 5.26], [3.07, 5.82, 5.19], [2.46, 1.24, 2.81], [11.22, 0.09, 10.05], [8.84, 7.74, 12.38], [12.62, 10.25, 5.64], [3.19, 9.32, 1.68], [8.96, 7.02, 9.84], [11.72, 1.26, 7.77], [5.06, 2.34, 5.52], [2.7, 3.38, 5.89], [10.63, 7.75, 0.97], [4.29, 13.09, 0.59], [7.96, 1.74, 8.31], [9.99, 10.09, 10.21], [13.6, 8.87, 7.65], [5.1, 9.51, 5.43], [7.09, 9.11, 7.0], [10.09, 6.78, 5.46]], "Se": [[4.39, 11.65, 6.49], [11.33, 8.87, 12.13], [12.07, 8.14, 4.48], [0.29, 8.99, 10.18], [7.67, 1.98, 11.92], [8.28, 0.74, 1.29], [2.67, 5.41, 12.96], [2.99, 3.38, 1.89], [10.63, 8.27, 8.66], [13.85, 6.44, 7.36], [4.26, 11.33, 2.58], [1.83, 0.64, 7.2], [9.61, 5.5, 13.11], [9.77, 2.52, 6.71], [3.86, 1.85, 12.51], [8.4, 11.24, 2.47], [1.13, 12.26, 4.82], [6.53, 8.59, 1.41], [5.79, 7.2, 12.14], [4.87, 5.72, 3.4], [13.52, 11.68, 12.8], [5.08, 13.13, 9.96], [7.26, 4.69, 6.19], [1.31, 6.79, 3.84], [12.36, 13.79, 6.05], [9.39, 6.2, 3.03], [13.09, 5.21, 11.15], [5.89, 1.01, 7.41], [6.99, 7.18, 8.44], [12.31, 4.58, 4.68], [8.81, 9.09, 5.22], [0.35, 1.82, 3.85], [4.23, 7.35, 6.66], [6.69, 10.82, 12.45], [7.57, 11.03, 8.29], [11.29, 2.36, 12.01], [11.85, 11.59, 9.22], [6.13, 4.29, 0.17], [8.89, 13.9, 9.34], [13.1, 3.21, 7.61], [12.64, 6.28, 1.3], [2.56, 3.99, 8.3], [5.73, 4.37, 10.32], [0.65, 1.58, 10.52], [1.72, 9.62, 7.01], [11.02, 3.05, 1.59], [9.91, 12.33, 13.2], [1.3, 12.32, 9.74], [4.28, 0.47, 4.1], [1.0, 9.97, 2.3], [8.04, 13.61, 5.23], [0.28, 2.74, 13.83], [11.82, 10.03, 1.51]], "Si": [[11.35, 5.05, 2.65], [0.95, 2.41, 8.4], [11.53, 10.7, 13.52], [9.48, 12.88, 1.29], [7.79, 3.39, 10.08], [0.4, 0.24, 5.44], [5.3, 11.35, 8.52], [9.62, 12.32, 4.11], [4.71, 6.02, 13.81], [8.74, 1.61, 4.78], [13.56, 6.48, 5.13], [10.87, 4.58, 11.46], [2.51, 3.27, 13.77], [1.99, 12.01, 2.71], [13.48, 3.04, 11.74], [4.64, 7.33, 1.74], [5.76, 3.18, 12.3], [5.61, 9.1, 13.42], [2.07, 10.22, 9.14], [13.63, 11.19, 10.59], [9.95, 1.38, 2.76], [4.69, 11.37, 11.37]]}}, "density": {"method": "The volume that VASP's r²SCAN+rVV10 gave after the learned potential's quench.", "known_error": "It was about 4% under the measured density in 32 chalcogenide glasses and films.", "g_per_cm3": 4.02}, "thermal_conductivity": {"method": "Calculated by the harmonic theory of Allen and Feldman, in r²SCAN+rVV10 without spin, by our plane-wave PAW DFT code. That relaxed the cell's atoms again at its volume, to 0.003 eV/Å, and found its force constants by perturbation theory, at 300 eV and Γ. They were interpolated to 4×4×4 wavevectors, with the long-ranged forces of the Born charges. A mode's diffusivity sums its couplings to the others by the heat flux, and we gave that sum's delta function a Gaussian's standard deviation of 0.48 meV, which is four spacings of the lower half of the modes. The modes have Bose–Einstein statistics, and the structure is frozen at every temperature. Anharmonicity, the long free paths of sound waves, any electrons' heat and a film's interfaces are left out.", "known_error": "It usually reads low, and it failed its check on changes. For about 35 chalcogenide glasses and films at room temperature, it gave a median of about 0.75 of the measured value, and 0.6 to 1.15 for eight in ten. Most bulk selenides read about 0.7, as did Ge₂Sb₂Te₅, the best-measured film, while one laboratory's films and two Te-rich glasses mostly read high. It followed the changes among bulk Ge–Ga–Se glasses, but among like tellurides it did worse than assuming none. Other temperatures are unchecked, and many such glasses soften or crystallise below 600 K.", "at_300_k_w_per_m_k": 0.189, "along_x_y_and_z_at_300_k_w_per_m_k": [0.196, 0.183, 0.19], "by_temperature_w_per_m_k": {"100 K": 0.162, "150 K": 0.176, "200 K": 0.183, "250 K": 0.187, "300 K": 0.189, "400 K": 0.192, "500 K": 0.194, "600 K": 0.194}}, "dielectric_response": {"method": "Perturbation theory in r²SCAN+rVV10 by our DFT code, on one shifted k-point, with the ions' part from the harmonic modes at Γ. One soft mode can dominate that part in a cell.", "known_error": "These weren't checked against measurements, and defect levels in a quenched cell's gap can inflate them. In 99 chalcogenide cells the electronic constant was a median 6% above that of a method in VASP, and the static one 9%.", "electronic_dielectric_constant": 7.4, "static_dielectric_constant": 11.2, "mean_born_charges_e": {"As": -0.73, "Ge": 1.94, "Se": -1.49, "Si": 2.19}}, "run_times": ["r²SCAN+rVV10 relaxation, perturbation theory with a field and Allen–Feldman sums in our DFT code (102 atoms): 859 s on 16 vCPUs (AMD EPYC)."]}